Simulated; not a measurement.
{"formula": "C10H8O4", "space_group": "C2/c", "property": "refractive index and optical absorption", "method": {"name": "r²SCAN+rVV10 by independent particles, moved to HSE06's gap, without excitons, local fields, phonons or spin–orbit coupling", "program": "dft", "known_error": "In our tests on three crystals of molecules or rare-gas atoms the refractive index was 6 to 9% too high, partly because their relaxed cells are denser than the measured ones."}, "notes": ["Local fields, which are strong in a molecule or a molecular ion, would lower the index most along its bonds, and can halve the birefringence, though they hardly changed a carbonate's.", "The onsets rest on HSE06's gap, which is too narrow in such crystals, and leave out excitons, which lower a real edge and so take back much of that error, or reverse it. In our two tests, that gap lay 0.3 and 0.4 eV above the measured edge of absorption.", "Coordinates of k are in the reciprocal axes of the conventional cell.", "The remaining notes are on the crystal's structure and ground state.", "In a crystal of molecules, the gap in r²SCAN+rVV10 was typically 35 to 45% narrower than by G₀W₀ in our tests."], "caution": "The crystal's structure or ground state is in some doubt; see the notes after the results.", "structure": {"cell": {"a": 11.624, "b": 8.222, "c": 9.711, "beta": 126.38}, "sites": [["C", "8f", 0.0147, 0.1662, 0.337], ["C", "8f", 0.062, 0.3139, 0.1551], ["C", "8f", 0.0831, 0.4212, 0.2981], ["C", "8f", 0.1001, 0.3111, 0.4381], ["C", "8f", 0.1425, 0.2944, 0.0854], ["H", "8f", 0.0193, 0.0553, 0.3997], ["H", "8f", 0.1414, 0.4652, 0.831], ["H", "8f", 0.1814, 0.3118, 0.5748], ["H", "8f", 0.1792, 0.1634, 0.8757], ["O", "8f", 0.0966, 0.2128, 0.9554], ["O", "8f", 0.2316, 0.1334, 0.8257]], "relaxed_in": "r²SCAN+rVV10", "starting_structure": "a measured one from the Crystallography Open Database"}, "values": {"refractive_index_at_long_wavelengths": 1.71, "electronic_permittivity": 2.91, "refractive_index_at_589_nm": 1.73, "refractive_index_at_589_nm_by_polarisation": {"along b": 1.66, "at 54° from c": 1.7, "at 17° from a": 1.82}, "birefringence_at_long_wavelengths": 0.151, "birefringence_at_589_nm": 0.168, "abbe_number": 48, "onset_of_direct_absorption_at_1_per_μm_eV": 5.72, "onset_above_band_gap_eV": 0.09, "onset_of_direct_absorption_at_10_per_μm_eV": 5.77, "direct_absorption_at_589_nm_per_μm": 0, "efficiency_of_an_ideal_solar_cell_0.5_μm_thick_by_direct_absorption_percent": 0.0}, "ground_state": {"method": "r²SCAN+rVV10", "program": "dft", "energy_above_hull_meV_per_atom": 331, "magnetic_order": "none"}, "notes_on_the_results": {"notes": ["Every transition is moved up by 1.10 eV, which makes the least direct gap 5.69 eV, as in HSE06. The band gap in HSE06 is 5.63 eV, and without phonons nothing is absorbed between the two.", "The transition across r²SCAN+rVV10's least direct gap, at a point near k = (0.37, 0, −0.6), is forbidden or nearly so: its Kane energy 2|p|²/m is under 0.01 eV. The first transition at that point whose mean Kane energy is 1 eV or more lies 0.10 eV higher. But absorption is strong just above that gap, so the transition across the least direct gap doesn't describe the edge.", "Some polarisation reaches 1 per μm at 5.71 eV, and at 6.41 eV all of them do, a spread of 0.71 eV. The first polarisation lies at 13° from a and the last along b, 90° apart.", "Up to 13 eV, the mean ε₂, smoothed by 0.1 eV, has peaks of 1.8 at 6.4 eV, 1.7 at 7.1 eV and 2.4 at 8.3 eV.", "The remaining notes are on the crystal's structure and ground state.", "Its volume ends 8% smaller than in the measured structure from which it began. The calculation leaves out thermal and zero-point expansion.", "Another structure of this formula, one from the Materials Project in space group P-1, whose strongest bonds, judged by their lengths, form chains, lies 108 meV per atom below the crystal."]}, "run_times": {"this_property": ["HSE06 single point with band energies (44 atoms, 16 k-points, bands at 6 k-points): 28 s on 16 vCPUs (Intel Xeon).", "r²SCAN+rVV10 single point with independent-particle optics (44 atoms, 48 k-points, 170 bands, k·p interpolation between the k-points): 34 s on 16 vCPUs (Intel Xeon).", "r²SCAN+rVV10 single point with independent-particle optics (44 atoms, 48 k-points, 1 k-point for the optics, 68 empty bands): 20 s on 16 vCPUs (Intel Xeon).", "Together these used 22 vCPU-minutes."]}}